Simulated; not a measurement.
{"property": "XPS core-level shifts at a defect", "host": "silicon", "formula": "Si", "space_group": "Fd-3m", "defect": "an interstitial W", "symbol": "W_i(0)", "charge": 0, "series": ["Core-level shifts of the host's atoms around an interstitial guest in silicon"], "method": "Every value is calculated by DFT, and not measured, in the plane-wave PAW program VASP 6.6.1. The cell has 216 sites, on a lattice from r²SCAN in our DFT code, with one mean-value k-point, a cutoff of 320 eV and the PAW files Si_GW and W_sv. The start is the lowest state of this charge in an earlier search of many sites, shapes and spins, in r²SCAN and HSE06. Its relaxation is in the meta-GGA r²SCAN, as a closed shell. That state's bonds, charges and core levels are used to choose at most three atoms, within 5.5 Å of the defect. On that structure, r²SCAN, the screened hybrid HSE06 and the GGA PBEsol give each one's binding energy as the difference of two total energies (ΔSCF), without and with a whole core hole. Its electron leaves the cell, the valence electrons relax, and the atoms and the other core electrons are held. The hole has no spin, and there is no spin–orbit coupling. Such an energy holds a constant of the PAW file, so only its shift is given, from a reference in the same supercell. Our own code aligns each cell with the perfect one by its far atoms' core levels, and takes out the potential of a charged defect's images, as Kumagai and Oba's point charges (Phys. Rev. B 89, 195205) in the crystal's calculated static permittivity. The warm-ups start from neutral atoms' density, which in a charged cell draws a harmless warning from VASP's mixer (BRMIX).", "definitions": "A positive shift is to a higher binding energy. It's that between two peaks of one sample, with one Fermi level, in the limit of few defects. A defect that moves the Fermi level also moves all the peaks together, which isn't counted. A charged defect's own potential is counted, with no screening by free carriers or by a nearby defect of the other sign. The initial-state part is from the Kohn–Sham core level in the ground state, and the screening part is the rest, which is negative where the electrons screen the hole better than at the reference. The final state is the one that an SCF with a closed shell reached, and there are no satellites, widths or intensities. Few atoms lie beside a dilute defect, so a shift doesn't show that its peak could be seen. A small v is a vacancy.", "lab_check": "This method missed its lab check, whose mark was a mean miss of 25%. On 36 shifts of a host's atom with one or two known bonds changed, r²SCAN's mean miss was 0.63 eV, or 56% of the measured shifts' mean size (59% in HSE06 and 52% in PBEsol). Of the 34 that were measured at 0.3 eV or more, it gave 33 the right sign and 1 almost no shift, but it gave the smaller shift of Si–H in silicon the wrong sign. All are lines of O, C, Si, Ge or As, so no metal's line was checked, and none was measured at a lone defect in a bulk crystal. They are of the same bond at a surface, at an interface or in a film, where its strain, screening and charge differ. Our shift was too large in 13 of the 14 where our defect was charged (mostly O–H), and too small in 15 of the 22 where it was neutral. On 6 shifts between two forms of a guest, mostly in heavily doped or implanted samples, r²SCAN's mean miss was 2.55 eV (89%), with every sign right. Most of that miss is from two shifts in SiO₂ between forms of opposite charge, which it made about 2.5 times too large.", "known_error": "In our tests in r²SCAN, a cell about twice as large moved 35 shifts at 16 charged defects by a mean 0.02 eV (1.5% of their mean size) and at most 0.08, and 12 shifts at 6 neutral ones by a mean 0.04 eV (6%) and at most 0.15, at a deep defect in silicon. A cutoff of 600 eV with harder PAW files for the light elements moved 20 shifts by a mean 0.01 eV (0.7%). Like atoms' core levels in the perfect cells differ by up to 0.04 eV, and mostly by under 0.01, so a shift of under 0.1 eV means little. Searching 47 defects again, with three times the random moves, found a state that was over 0.1 eV lower at 5 of their 154 stable charges (3%), all in oxides.", "notes": ["W's own line isn't given, as this defect is the reference for W's other forms in this crystal.", "With one k-point, atoms that should be alike beside a deep defect in silicon can differ in their places and shifts, and the most shifted of them is the one given. ", "In our tests on a few gas molecules, the frozen core of this PAW file for Si made Si 2p shifts about 10% larger than all-electron ΔSCF's in PySCF with bonds to F or Cl, and about 20% with bonds to O."], "lines": [{"line": "Si 2p", "atom": "Si2", "which": "the Si whose bonds the defect changes most, or one of several such, which is on or near a site of its own, 2.4 Å from the nearest part of the defect", "neighbours_in_r²SCAN": "4 Si at 2.33 to 2.40 Å and 1 W at 2.43 Å", "against": "the line of Si in the perfect crystal", "shift_eV": {"r²SCAN": 0.32, "HSE06": 0.33, "PBEsol": 0.28}, "agreement_between_methods": "The three methods agree on the sign. They span 0.05 eV, or 16% of their mean size.", "parts_in_r²SCAN_eV": {"initial_state": 0.43, "screening": -0.11}, "alignment_and_images_included_in_r²SCAN_eV": 0.05, "reference_sites_in_r²SCAN": [{"neighbours": "4 Si at 2.36 Å"}]}], "structure_in_r²SCAN": {"shape": "One W lies between the sites, with 10 Si at 2.43 to 2.75 Å.", "largest_force_eV_per_Å": 0.01, "triplet_above_the_closed_shell_at_this_structure_and_k_point_eV": 0.62, "nearest_and_most_shifted_atoms": {"columns": "atom, x, y and z (Å from the defect's middle), and initial-state shift (eV; Si 2p) from its own site in the perfect crystal, or for one of the defect's own atoms from its reference", "rows": ["W1 0.000 0.000 0.000 –", "Si2 1.403 1.404 -1.404 +0.43", "Si3 1.405 -1.412 1.414 +0.43", "Si4 -1.414 -1.413 -1.405 +0.43", "Si5 -1.414 1.408 1.414 +0.43", "Si6 2.746 -0.003 0.003 +0.09", "Si7 -0.003 -0.004 -2.746 +0.09", "Si8 -0.005 2.747 0.005 +0.09", "Si9 -2.752 0.003 0.000 +0.09", "Si10 0.001 -2.753 -0.003 +0.09", "Si11 0.001 0.004 2.753 +0.09", "Si12 4.071 1.365 1.373 +0.02", "Si13 -1.374 1.365 -4.071 +0.02", "Si14 -1.374 4.072 -1.364 +0.02", "Si15 4.072 -1.373 -1.365 +0.02", "Si16 1.365 -1.373 -4.072 +0.02", "Si17 2.748 2.750 -2.748 +0.12", "Si18 2.747 -2.755 2.757 +0.14", "Si19 -2.757 -2.755 -2.748 +0.13", "Si20 -2.758 2.749 2.757 +0.13"]}, "primitive_cell_Å": ["0.0000 2.7221 -2.7221", "-2.7221 -2.7221 0.0000", "0.0000 2.7221 2.7221"], "supercell_matrix": [[-3, -6, -3], [-3, 0, 3], [-3, 0, -3]], "nearest_image_Å": 16.3}, "run_times": ["r²SCAN relaxation in VASP, with core levels and a triplet's single point (217 atoms): 944 s on 16 vCPUs (AMD EPYC).", "r²SCAN relaxation of the perfect cell in VASP, with core levels and Bader charges (216 atoms): 466 s on 16 vCPUs (AMD EPYC).", "r²SCAN single point in VASP, and its Bader charges in critic2 (216 atoms): 447 s on 16 vCPUs (Intel Xeon).", "r²SCAN single points without a core hole and with each, in VASP, from a semilocal warm-up, 2 runs (216 to 217 atoms): 488 to 589 s each on 16 vCPUs (AMD EPYC, Intel Xeon).", "HSE06 single point without a core hole, in VASP, from a semilocal warm-up, 2 runs (216 to 217 atoms): 1,251 to 1,257 s each on 16 vCPUs (AMD EPYC).", "HSE06 single point with a core hole, in VASP, from a semilocal warm-up, 2 runs (216 to 217 atoms): 870 to 1,464 s each on 16 vCPUs (AMD EPYC).", "PBEsol single points without a core hole and with each, in VASP, from a semilocal warm-up, 2 runs (216 to 217 atoms): 297 to 349 s each on 16 vCPUs (AMD EPYC).", "PBEsol single point without a core hole, in VASP, from a semilocal warm-up (216 atoms): 156 s on 16 vCPUs (AMD EPYC)."]}